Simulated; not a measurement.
{"formula": "CrPd6Au5", "space_group": "Immm", "property": "orbital make-up of the electronic states", "method": {"name": "r²SCAN, with Löwdin's projections of the states", "program": "our DFT code", "known_error": "In our tests on 61 crystals, our DFT code and VASP agreed within 0.05 eV on a centre and 1 point on a share nine times in ten, but another choice of orbitals often changes a share by 10 to 60% of itself, and typically moves a centre by 0.1 eV, or by 0.3 for an early metal's d and 0.7 for a metal's p."}, "notes": ["Our DFT code projects the states on free atoms' orbitals, made orthogonal by Löwdin's method, and our own script averages over energy, so counts and shares are approximate.", "A shell's centre is the mean energy of the middle 80% of its filled states, over all its element's atoms, and its marks are the means around their 10% and 90% points. Its count includes its share of the bonds, so a formally empty shell has one too.", "Energies are from the Fermi level, and states are counted down to −12 eV, or −17 for Cr 3d. A shell may have gaps between its marks, so its centre is a mean and needn't be a level. Weight in a distant band can pull a mark far out, and the centre too.", "Densities of states are of both spins, and are converged to about 5%, except beside narrow peaks and in dips. Those at the Fermi level are averaged over about 0.1 eV, so beside a steep edge they take in its tail.", "The rest of the states lies in shells that aren't named, such as most elements' outer s, or in no orbital, as between the atoms. Most metals' empty p shells aren't projected on, so their neighbours' counts and shares take in part of that weight.", "These states are calculated without spin–orbit coupling, which would split Au 5d.", "The remaining notes are on the crystal's structure and ground state.", "r²SCAN puts the magnetic metals Cr, Fe and Co too low in energy beside many of their compounds, so one that has been made can seem unstable, most of all where that element is among its competing phases.", "r²SCAN can give a metal moments that are too large, or that the real one lacks, and can choose the wrong order."], "structure": {"cell": {"a": 4.019, "b": 7.869, "c": 12.088}, "sites": [["Cr", "2a", 0, 0, 0], ["Pd", "4h", 0, 0.2559, 0.5], ["Pd", "8l", 0, 0.2469, 0.1651], ["Au", "2d", 0.5, 0, 0.5], ["Au", "4i", 0, 0, 0.3338], ["Au", "4j", 0.5, 0, 0.164]], "relaxed_in": "r²SCAN", "starting_structure": "a guess, made by putting other elements into another crystal's structure, and relaxing or resizing it with learned potentials"}, "values": {"filled_shells": {"Cr 3d": {"electrons_per_atom": 4.8, "centre_eV": -1.6, "lower_mark_eV": -4.2, "upper_mark_eV": -0.2}, "Pd 4d": {"electrons_per_atom": 9.4, "centre_eV": -2.22, "lower_mark_eV": -4.8, "upper_mark_eV": -0.6}, "Au 5d": {"electrons_per_atom": 9.7, "centre_eV": -4.11, "lower_mark_eV": -5.7, "upper_mark_eV": -1.5}}, "states_at_the_fermi_level_per_eV_per_atom": 0.68, "mean_states_per_eV_per_atom_in_ranges_from_the_fermi_level": {"−1.5 to 0 eV": 1.58, "−0.3 to 0 eV": 0.9, "0 to 0.3 eV": 0.47, "0 to 1.5 eV": 0.31}, "shares_at_the_fermi_level_percent": {"Pd 4d": 54, "Cr 3d": 22, "Au 5d": 10, "the rest": 14}, "states_at_the_fermi_level_per_eV_per_atom_of_its_element": {"Cr 3d": 1.8, "Pd 4d": 0.73, "Au 5d": 0.16}}, "ground_state": {"method": "r²SCAN", "program": "our DFT code", "energy_above_hull_meV_per_atom": 9, "magnetic_order": "antiferromagnetic"}, "notes_on_the_results": {"notes": ["Within 1.5 eV of the Fermi level the density of states, per eV and atom and averaged over about 0.1 eV, is highest (2.05) at the lower end of that range. Within 1.5 eV of the Fermi level it is lowest (0.23) at +1.45 eV."]}, "run_times": {"this_property": ["Our DFT code, r²SCAN single point with density of states (24 atoms, 180 k-points, 900-point k-mesh for the density of states, spin-polarised): 12 min on 16 vCPUs (Intel Xeon)."]}}